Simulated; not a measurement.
{"formula": "Y2Ni4GeP3", "space_group": "P-4m2", "property": "orbital make-up of the electronic states", "method": {"name": "r²SCAN, with Löwdin's projections of the states", "program": "our DFT code", "known_error": "In our tests on 61 crystals, our DFT code and VASP agreed within 0.05 eV on a centre and 1 point on a share nine times in ten, but another choice of orbitals often changes a share by 10 to 60% of itself, and typically moves a centre by 0.1 eV, or by 0.3 for an early metal's d and 0.7 for a metal's p."}, "notes": ["Our DFT code projects the states on free atoms' orbitals, made orthogonal by Löwdin's method, and our own script averages over energy, so counts and shares are approximate.", "A shell's centre is the mean energy of the middle 80% of its filled states, over all its element's atoms, and its marks are the means around their 10% and 90% points. Its count includes its share of the bonds, so a formally empty shell has one too.", "Energies are from the Fermi level, and states are counted down to −12 eV, or −17 for Y 4d, Ge 4s, Ge 4p and P 3p. A shell may have gaps between its marks, so its centre is a mean and needn't be a level. Weight in a distant band can pull a mark far out, and the centre too.", "Densities of states are of both spins, and are converged to about 5%, except beside narrow peaks and in dips. Those at the Fermi level are averaged over about 0.1 eV, so beside a steep edge they take in its tail.", "The rest of the states lies in shells that aren't named, such as most elements' outer s, or in no orbital, as between the atoms. Most metals' empty p shells aren't projected on, so their neighbours' counts and shares take in part of that weight.", "The d shell of Y is wide enough to take in part of the neighbours' states, so its weight in the filled states and at the Fermi level can be too high."], "structure": {"cell": {"a": 3.925, "c": 9.386}, "sites": [["Y", "2g", 0, 0.5, 0.2438], ["Ni", "1a", 0, 0, 0], ["Ni", "1b", 0.5, 0.5, 0], ["Ni", "2g", 0, 0.5, 0.631], ["Ge", "1c", 0.5, 0.5, 0.5], ["P", "1d", 0, 0, 0.5], ["P", "2g", 0, 0.5, 0.8703]], "relaxed_in": "r²SCAN", "starting_structure": "a calculated one from the Alexandria database"}, "values": {"filled_shells": {"Y 4d": {"electrons_per_atom": 2.3, "centre_eV": -3.4, "lower_mark_eV": null, "upper_mark_eV": -0.6}, "Ni 3d": {"electrons_per_atom": 8.9, "centre_eV": -2.48, "lower_mark_eV": -4.5, "upper_mark_eV": -1.0}, "Ge 4s": {"electrons_per_atom": 1.4, "centre_eV": -9.36, "lower_mark_eV": -12.7, "upper_mark_eV": -3.1}, "Ge 4p": {"electrons_per_atom": 2.9, "centre_eV": -4.41, "lower_mark_eV": null, "upper_mark_eV": -1.1}, "P 3p": {"electrons_per_atom": 3.8, "centre_eV": -4.77, "lower_mark_eV": -6.8, "upper_mark_eV": -1.5}}, "states_at_the_fermi_level_per_eV_per_atom": 0.45, "mean_states_per_eV_per_atom_in_ranges_from_the_fermi_level": {"−1.5 to 0 eV": 0.62, "−0.3 to 0 eV": 0.45, "0 to 0.3 eV": 0.39, "0 to 1.5 eV": 0.28}, "shares_at_the_fermi_level_percent": {"Ni 3d": 47, "P 3p": 20, "Y 4d": 17, "Ge 4p": 4, "Ge 4s": 3, "the rest": 9}, "states_at_the_fermi_level_per_eV_per_atom_of_its_element": {"Y 4d": 0.39, "Ni 3d": 0.53, "Ge 4s": 0.12, "Ge 4p": 0.2, "P 3p": 0.29}}, "ground_state": {"method": "r²SCAN", "program": "our DFT code", "energy_above_hull_meV_per_atom": 41, "magnetic_order": "none"}, "notes_on_the_results": {"notes": ["Part of Y 4d lies far down, among the s bands, which pull its lower mark down to −9.7 eV, so that isn't given as a value.", "Part of Ge 4p lies far down, among the s bands, which pull its lower mark down to −9.4 eV, so that isn't given as a value.", "Within 1.5 eV of the Fermi level the density of states, per eV and atom and averaged over about 0.1 eV, is highest (1.03) at the lower end of that range. Within 1.5 eV of the Fermi level it is lowest (0.14) at +0.85 eV."]}, "run_times": {"this_property": ["Our DFT code, r²SCAN single point with density of states (10 atoms, 324 k-points, 2,023-point k-mesh for the density of states): 17 s on 16 vCPUs (AMD EPYC)."]}}